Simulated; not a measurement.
{"material": "GaN with Sc on 16.7% of the cation sites, as a (0001) film at -2% biaxial strain", "series": ["GaN with n Sc on cation sites, in a cell of 48 formula units, as a film at -2% strain: the number n changes", "GaN with 8 Sc on cation sites, in a cell of 48 formula units, as a film: the strain changes", "GaN with 8 X on cation sites, in a cell of 48 formula units, as a film at -2% strain: the element X changes"], "method": "Plane-wave PAW DFT in our DFT code, with static nuclei, in a neutral periodic cell of 48 formula units, Ga40Sc8N48. Structures were searched with the learned potential PET-MAD, which also proposed the steps, and relaxed on r²SCAN+rVV10's forces at the k-point (¼, ¼, ¼). Values in r²SCAN, PBEsol and LDA are each relaxed again in that functional, on its own lattice, and HSE06's are single points on the r²SCAN+rVV10 structures. Energies, gaps and charges are taken on four k-points that include Γ, after a search for lower electronic states, which also tries spin in the main method, and in the others if the gap is narrow. A gap is between the last filled and the first empty level there, a defect's included. The smooth cutoff is centred at 570 eV, or 510 eV in HSE06. The film is a bulk cell with no surfaces, whose plane is held at this strain from the same composition's stress-free wurtzite phase (positive is tensile). Its height is free. The cations are in one fixed quasi-random arrangement. Coordinations are Hoppe's effective ones, with their weighted bond lengths. The layered structure is the wurtzite's own cell, relaxed with each column's mean buckling held at zero, so it needn't be a minimum. Two cells' levels are lined up by the mean electrostatic potential at their N atoms. There is no vibrational, surface or interface energy.", "known_errors": ["The checks against measurements give mean differences, for r²SCAN+rVV10 unless another method is named. Our marks were set beforehand. A value's is in brackets, and changes between compositions or stresses have to be within 50% of their size, with 80% going the right way.", "The lattice constant a, against AlScN and GaScN films: 0.8% off on 13 values (mark 1%); the changes are 31% off; 9 of 9 go the right way. This met our marks.", "The ratio c/a, against AlScN, AlBN, GaScN and ZnMgO films: 0.9% off on 20 values (mark 1.5%); the changes are 33% off; 12 of 12 go the right way. This met our marks.", "The HSE06 gap, against AlScN, AlBN, AlYN and ZnMgO films: 12% off on 13 values (mark 10%); the changes are 39% off; 7 of 8 go the right way. This missed our marks.", "The dopant's share past which rock salt is lower than wurtzite, against where it first appears in films: 33% off on 4 values (mark 25%). This missed our marks. It's 49% against 35 to 40% in AlScN, 37% against 58% in ZnMgO, and 19% against 30% in AlCrN.", "Other dopants weren't checked, nor the effects of vacancies or strain.", "VASP's r²SCAN+rVV10 differs by 1% on 7 energies (of 339 meV per formula unit on average).", "In undoped crystals, on 33 energies (of 350 meV per formula unit on average), the differences from the RPA are 3% for r²SCAN+rVV10, 5% for r²SCAN, 9% for PBEsol, 6% for LDA and 4% for HSE06.", "A doped cell's stress-free phases are searched twice, the second time harder. So a lower form may remain.", "Another quasi-random arrangement of the dopants changed 36 energies between phases by 5% on average, and 27 meV per formula unit at most."], "energy_over_the_wurtzite_phase_meV_per_formula_unit": {"layered hexagonal (held flat)": {"r²SCAN+rVV10": 566.8, "r²SCAN": 550.9, "PBEsol": 537.2, "LDA": 565.8, "HSE06": 561.1, "methods_agree_on_the_sign": "yes"}}, "lowest_of_these": {"r²SCAN+rVV10": "wurtzite", "r²SCAN": "wurtzite", "PBEsol": "wurtzite", "LDA": "wurtzite", "HSE06": "wurtzite"}, "changes": {"from": "GaN with Sc on 16.7% of the cation sites, as a (0001) film at 0% biaxial strain", "the layered hexagonal (held flat) phase's energy over the wurtzite phase's, in meV per formula unit": {"r²SCAN+rVV10": 117.8, "r²SCAN": 105.0, "PBEsol": 112.3, "LDA": 122.2, "HSE06": 107.7, "methods_agree_on_the_sign": "yes"}, "the wurtzite phase's gap, in eV": {"r²SCAN+rVV10": 0.15, "r²SCAN": 0.15, "PBEsol": 0.13, "LDA": 0.12, "HSE06": 0.17, "methods_agree_on_the_sign": "yes"}, "the wurtzite phase's last filled and first empty levels, in eV": {"HSE06": [-0.05, 0.11]}}, "phases": {"wurtzite": {"search": "PET-MAD relaxed 17 starts, of which 17 kept this phase, and r²SCAN+rVV10 refined 1.", "r²SCAN+rVV10": {"a_A": 3.17, "c_A": 5.272, "c_over_a": 1.663, "mean_u": 0.3738, "least_and_most_buckling_of_a_column_A": [0.54, 0.71], "volume_per_cation_site_A3": 22.94, "by_element": {"Ga": {"coordination": 4.0, "bond_A": 1.935, "bader_charge_e": 1.66}, "Sc": {"coordination": 4.0, "bond_A": 2.051, "bader_charge_e": 1.89}, "N": {"coordination": 3.9, "bond_A": 1.949, "bader_charge_e": -1.7}}, "mean_stress_in_the_plane_GPa": -8.0}, "r²SCAN": {"a_A": 3.177, "c_A": 5.282}, "PBEsol": {"a_A": 3.173, "c_A": 5.28}, "LDA": {"a_A": 3.144, "c_A": 5.234}, "gap_eV": {"r²SCAN+rVV10": 2.86, "r²SCAN": 2.86, "PBEsol": 2.39, "LDA": 2.61, "HSE06": 3.73}}, "layered hexagonal (held flat)": {"r²SCAN+rVV10": {"a_A": 3.17, "c_A": 5.278, "c_over_a": 1.665, "mean_u": 0.5, "least_and_most_buckling_of_a_column_A": [0.0, 0.0], "volume_per_cation_site_A3": 22.97, "by_element": {"Ga": {"coordination": 3.1, "bond_A": 1.822, "bader_charge_e": 1.67}, "Sc": {"coordination": 3.9, "bond_A": 2.023, "bader_charge_e": 1.89}, "N": {"coordination": 3.0, "bond_A": 1.843, "bader_charge_e": -1.71}}, "mean_stress_in_the_plane_GPa": -27.3}, "r²SCAN": {"a_A": 3.177, "c_A": 5.443}, "PBEsol": {"a_A": 3.173, "c_A": 5.337}, "LDA": {"a_A": 3.144, "c_A": 5.253}, "gap_eV": {"r²SCAN+rVV10": 2.65, "r²SCAN": 2.46, "PBEsol": 2.13, "LDA": 2.37, "HSE06": 3.45}, "last_filled_and_first_empty_levels'_shifts_from_the_wurtzite_phase_eV": {"HSE06": [0.3, 0.03]}}}, "r²SCAN+rVV10_structure_of_the_wurtzite_phase": {"cell_A": [[9.511, 0.0, 0.0], [0.0, 10.982, 0.0], [0.0, 0.0, 10.544]], "fractional_positions": {"Ga": "0.0007 0.0005 0.9998; 0.1650 0.2486 0.9994; 0.9993 0.1646 0.2496; 0.1634 0.4124 0.2486; 0.9971 0.0001 0.4999; 0.1624 0.2497 0.4994; 0.9990 0.1668 0.7498; 0.1644 0.4134 0.7520; 0.0031 0.5014 0.9978; 0.1623 0.7524 0.0009; 0.0009 0.6694 0.2495; 0.1626 0.9202 0.2478; 0.9978 0.4998 0.5033; 0.1607 0.7530 0.4995; 0.9985 0.6670 0.7493; 0.1619 0.9193 0.7523; 0.3310 0.9999 0.0002; 0.4997 0.2503 0.0026; 0.3312 0.1694 0.2474; 0.5030 0.4099 0.2493; 0.5028 0.2471 0.4969; 0.3316 0.1640 0.7517; 0.3313 0.4957 0.0067; 0.4994 0.7507 0.9985; 0.5007 0.9213 0.2511; 0.5044 0.7519 0.5034; 0.5006 0.9188 0.7500; 0.8340 0.2507 0.9970; 0.6684 0.1640 0.2527; 0.6708 0.9988 0.5005; 0.8340 0.2496 0.5029; 0.6682 0.1656 0.7470; 0.8367 0.4174 0.7513; 0.6662 0.5001 0.9988; 0.8380 0.7497 0.9975; 0.8365 0.9179 0.2520; 0.6711 0.4998 0.5048; 0.8345 0.7494 0.5028; 0.6710 0.6695 0.7506; 0.8369 0.9160 0.7480", "Sc": "0.3323 0.0013 0.4982; 0.5020 0.4107 0.7515; 0.3302 0.6696 0.2437; 0.3318 0.4973 0.4937; 0.3300 0.6697 0.7527; 0.6679 0.0007 0.9987; 0.8364 0.4141 0.2494; 0.6681 0.6704 0.2495", "N": "0.9987 0.0021 0.1850; 0.1631 0.2478 0.1843; 0.9977 0.1651 0.4361; 0.1530 0.4117 0.4322; 0.9991 0.0028 0.6852; 0.1657 0.2480 0.6865; 0.9995 0.1661 0.9350; 0.1665 0.4142 0.9375; 0.0091 0.5063 0.1813; 0.1565 0.7585 0.1833; 0.9983 0.6646 0.4362; 0.1562 0.9154 0.4315; 0.0020 0.5002 0.6889; 0.1555 0.7572 0.6837; 0.0016 0.6657 0.9338; 0.1655 0.9178 0.9377; 0.3319 0.0022 0.1882; 0.5022 0.2444 0.1874; 0.3314 0.1771 0.4311; 0.5132 0.4117 0.4350; 0.3305 0.9982 0.6945; 0.4989 0.2367 0.6805; 0.3331 0.1672 0.9382; 0.4979 0.4167 0.9470; 0.3335 0.4877 0.1925; 0.5006 0.7618 0.1803; 0.3329 0.6772 0.4422; 0.5095 0.9146 0.4353; 0.3268 0.4957 0.6881; 0.5086 0.7547 0.6873; 0.3303 0.6638 0.9522; 0.4915 0.9139 0.9334; 0.6690 0.9997 0.1949; 0.8333 0.2402 0.1814; 0.6701 0.1647 0.4381; 0.8341 0.4156 0.4463; 0.6697 0.9992 0.6880; 0.8340 0.2510 0.6881; 0.6657 0.1763 0.9308; 0.8354 0.4182 0.9381; 0.6610 0.4970 0.1814; 0.8424 0.7558 0.1817; 0.6683 0.6654 0.4463; 0.8345 0.9145 0.4380; 0.6751 0.5042 0.6891; 0.8356 0.7509 0.6873; 0.6678 0.6677 0.9376; 0.8426 0.9129 0.9315"}}, "run_times": ["one phase's search with PET-MAD, and its r²SCAN+rVV10 relaxations in our DFT code (96 atoms): 117 s on 4 vCPUs (AMD EPYC).", "one phase's search with PET-MAD, and its r²SCAN+rVV10 relaxations in our DFT code (96 atoms): 120 s on 8 vCPUs (AMD EPYC).", "one phase's r²SCAN+rVV10 relaxations in our DFT code as a clamped film, with starts and steps from PET-MAD (96 atoms): 100 s on 8 vCPUs (AMD EPYC).", "one route's r²SCAN+rVV10 relaxations and elastic bands in our DFT code, with starts and steps from PET-MAD (96 atoms): 724 s on 8 vCPUs (AMD EPYC).", "r²SCAN+rVV10 single points in our DFT code, with a search for lower electronic states and Bader charges (96 atoms): 635 s on 8 vCPUs (AMD EPYC).", "the phases, bands and saddle relaxed again in r²SCAN, in our DFT code, with steps from PET-MAD (96 atoms): 1,202 s on 8 vCPUs (AMD EPYC).", "r²SCAN single points in our DFT code, with a search for lower electronic states (96 atoms): 304 s on 8 vCPUs (AMD EPYC).", "the phases, bands and saddle relaxed again in PBEsol, in our DFT code, with steps from PET-MAD (96 atoms): 795 s on 8 vCPUs (Intel Xeon).", "PBEsol single points in our DFT code, with a search for lower electronic states (96 atoms): 187 s on 8 vCPUs (Intel Xeon).", "the phases, bands and saddle relaxed again in LDA, in our DFT code, with steps from PET-MAD (96 atoms): 724 s on 8 vCPUs (Intel Xeon).", "LDA single points in our DFT code, with a search for lower electronic states (96 atoms): 148 s on 8 vCPUs (Intel Xeon).", "HSE06 single points in our DFT code, with a search for lower electronic states (96 atoms): 867 s on 16 vCPUs (AMD EPYC)."]}